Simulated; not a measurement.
{"formula": "Cu2CoO3", "space_group": "Pmmn", "property": "relaxed structure and formation energy", "method": {"name": "r²SCAN+U (U = 2.3 eV on Co)", "program": "dft", "known_error": "On oxides and halides with a U in our tests, it missed measured formation enthalpies by 0.03 eV per atom and volumes by 1% on average. Its competing phases and elements may have used any of our builds. Put on one zero, their energies agreed within 0.13 meV per atom in nine of ten, but about one magnetic run in fifty ended in another state."}, "notes": ["The hull is built from a list of measured and predicted phases of these elements, in the same method. Most of those were relaxed by a learned potential and then loosely by DFT, which in a few left the potential's cell as it was.", "The energies of the metals with a U, and of O₂, F₂ and Cl₂, each have a shift that is fitted to measured formation enthalpies.", "A label such as O1 counts that element's sites, in the structure's order.", "The formation energy is relative to fcc Cu, Co's fitted energy and O₂'s fitted energy.", "r²SCAN binds monovalent Cu in oxides too weakly against divalent Cu and the metal, by about 0.1 eV for each Cu atom in our test against measurement. So it makes Cu₂O unstable against CuO and Cu, though the real one is stable.", "A non-collinear magnetic order, of which none was calculated, may be lower.", "Its gap is called direct or indirect in the zone of the magnetic cell, which is twice as large as the crystal's primitive cell and folds its bands.", "r²SCAN+U can choose the wrong magnetic order, or give one to a crystal that really has none."], "caution": "Some of these results are doubtful; see the notes after them.", "structure": {"origin_choice": 2, "cell": {"a": 3.939, "b": 9.548, "c": 3.236}, "sites": [["Cu", "4e", 0.25, 0.5845, 0.1773], ["Co", "2a", 0.25, 0.25, 0.3353], ["O", "2b", 0.25, 0.75, 0.5088], ["O", "4e", 0.25, 0.0922, 0.8829]], "relaxed_in": "r²SCAN+U (U = 2.3 eV on Co)", "before_relaxation": {"source": "a measured one from the Crystallography Open Database", "space_group": "Pmmn", "origin_choice": 2, "cell": {"a": 3.98, "b": 9.409, "c": 3.198}, "sites": [["Cu", "4e", 0.25, 0.5843, 0.1933], ["Co", "2a", 0.25, 0.25, 0.3432], ["O", "2b", 0.25, 0.75, 0.563], ["O", "4e", 0.25, 0.09, 0.866]]}}, "values": {"formation_energy_eV_per_atom": -0.94, "energy_above_hull_meV_per_atom": 43, "band_gap_eV": 1.17, "gap_is_direct": false, "least_direct_gap_eV": 1.24, "density_g_per_cm3": 6.39, "volume_Å3_per_atom": 10.14, "magnetic_order": "antiferromagnetic", "kind_of_order_is_decided_in_this_method": true, "net_moment_μB_per_formula_unit": 0.0, "dimensions_of_bonding": 3, "is_polar": false, "nearest_neighbours_Å": {"Cu–O": 1.91, "Co–O": 2.03}, "neighbours": {"Cu": "5 O (4 at 1.91 to 1.98 and 1 at 2.68 Å) [CuO₄ square; 1 more O at 2.84 Å]", "Co": "6 O (2 at 2.03, 2 at 2.10 and 2 at 2.33 Å) [CoO₆ octahedron, uneven bonds, angles 79 to 100°]", "O1": "4 Cu (2 at 1.91 and 2 at 2.68 Å) and 2 Co at 2.03 Å", "O2": "3 Cu (1 at 1.94 and 2 at 1.98 Å) and 2 Co at 2.10 and 2.33 Å"}, "shortest_distances_of_other_pairs_Å": {"Cu–Cu": 2.79, "Cu–Co": 2.98, "Co–Co": 3.24}, "lowest_mixture_of_other_formulas": [{"formula": "CuCoO2", "space_group": "R-3m", "share_of_atoms": 0.667, "formation_energy_eV_per_atom": -1.051, "structure_is_from": "the Materials Project"}, {"formula": "CuO", "space_group": "C2/c", "share_of_atoms": 0.333, "formation_energy_eV_per_atom": -0.845, "structure_is_from": "the Materials Project"}], "energy_above_that_mixture_meV_per_atom": 43}, "measured": ["Measured at an unlisted temperature: a = 3.980 Å, b = 9.409 Å and c = 3.198 Å (Müller-Buschbaum and Tomaszewska, Zeitschrift für Kristallographie 196, 121, 1991; COD 2002500). The relaxed volume is 1.6% larger. In the measured cell, the relaxed fractional coordinates put every atom within 0.18 Å of its measured place.", "Measured on CoCu2O3 (Pmmn): band gap 1.34 eV (nanostructure, diffuse reflectance).", "Measured: volume 9.98 Å³/atom (diffraction)."], "notes_on_the_results": {"notes": ["DFT reaches this structure both by itself and after a learned potential has taken the relaxation's first steps. No distortion of lower symmetry was looked for, except any that an order of spins or orbitals brings, so the crystal may be unstable against one.", "Through its 5 O, Cu shares edges with 3 Cu and 4 Co, and corners with 6 Cu (Cu–O–Cu 88 to 168°) and 2 Co. Through its 6 O, Co shares edges with 8 Cu and 2 Co, and corners with 4 Cu and 2 Co (Co–O–Co 151°).", "Learned potentials relaxed some other structures of this formula and put them higher, and DFT didn't calculate them. The nearest is in space group I4/mmm, and is estimated to lie about 80 meV per atom higher.", "The relaxed crystal is itself among the listed phases, one from the Materials Project, and the Materials Project or the COD lists a sample in its space group.", "Occupations of the d shells' natural orbitals, out of 1 for each spin, with U = 2.3 eV on Co: Co, majority 1.00 × 3, 0.99 × 2 and minority 0.99 × 2, 0.14, 0.11, 0.06.", "The electrons with a U may settle in several states, and this is the lowest that a search found in this cell.", "The crystal has moments on Cu, which has no U, and in our tests on such compounds the gap in r²SCAN+U was typically a third of HSE06's."]}, "run_times": {"relaxation_and_ground_state": ["r²SCAN+U single point, 21 runs: from 11 s (12 atoms, 72 k-points, spin-polarised) to 48 s (12 atoms, 210 k-points, spin-polarised, light settings) on 4 vCPUs (AMD EPYC), summing to 7.3 min.", "r²SCAN+U single point, 22 runs (spin-polarised): from 9 s (24 atoms, 120 k-points, light settings) to 24 s (12 atoms, 720 k-points) on 16 vCPUs (AMD EPYC), summing to 5.4 min.", "r²SCAN+U search for the lowest filling of the orbitals, 3 runs (spin-polarised, light settings): from 16 s (24 atoms, 15 k-points) to 2.4 min (12 atoms, 30 k-points) on 4 vCPUs (AMD EPYC), summing to 3.8 min.", "r²SCAN+U relaxation, 3 runs (spin-polarised, 6 steps): from 19 s (24 atoms, 48 k-points) to 30 s (12 atoms, 324 k-points) on 16 vCPUs (AMD EPYC), summing to 74 s.", "r²SCAN+U single point with band energies, 3 runs (24 atoms, 144 k-points, spin-polarised): from 20 s (bands at 30 k-points) to 33 s (bands at 106 k-points) on 16 vCPUs (AMD EPYC), summing to 76 s.", "Together these used 2.8 vCPU-hours."]}}